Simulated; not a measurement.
{"formula": "HfZrO4", "space_group": "P2_1", "property": "point defect", "of": {"defect": "Ga on Zr's site"}, "method": {"name": "HSE06 supercell at one k-point, with the atoms relaxed from where r²SCAN left them after a search in PBEsol, and corrected for its size, with r²SCAN's changes of energy in a larger supercell of 192 atoms", "program": "VASP 6.6.1, with our DFT code for the band gap and the permittivities, and pydefect 0.10.1 for the correction", "known_error": "Only two deep acceptors' levels were checked, which were 0.06 and 0.13 eV deeper than measured; those tests had no larger supercell and no relaxation in the hybrid. This method failed a later check on impurities of many sorts, though it would have passed without the cases in Ge. It missed 11 of 52 measured levels, and we allowed at most a fifth. With each missed one put at a band edge, it was off by 17% of the gap on average, and a guess of mid-gap by 24%. That leaves out 54 more, which it hadn't settled or hadn't been run for. Of the 33 in hosts other than Ge it missed 2, and was off by 9%, against that guess's 24%."}, "notes": ["Charges from +1 to −1 were calculated, in a supercell of 96 atoms whose images lie 10.5 Å apart. There, at one mean-value k-point, away from Γ, VASP relaxed 26 defect structures with PBEsol, and then, with r²SCAN, the best at each charge that the defect held. A relaxation stops, often at its first step in the second functional, once it is predicted to gain under 4 meV more in the first or 8 meV in the second, and that gain is counted. One that runs out of steps may have up to 50 meV left. The size correction (after Kumagai and Oba) uses a static permittivity of 20 to 26 by axis.", "No charge more negative than −1 was calculated, so any level at which this Ga takes electrons into its own s shell is missing. This Ga has no valence electron left to give once the defect's charge is −1, so at +1 the further holes are on the host's atoms. Only the nearest neighbours are listed, so longer bonds may be left out.", "The remaining notes are on the crystal's structure and ground state.", "The gap in r²SCAN is typically 20 to 30% too narrow, by our tests."], "caution": "Some of these results are doubtful; see the notes after them.", "values": {"host_band_gap_eV": 5.74, "stable_charges": [1, -1], "further_charges_may_be_stable": true, "transition_levels": [{"charges": "+1/-1", "above_valence_band_eV": 1.21, "below_conduction_band_eV": 4.52}]}, "structure": {"cell": {"a": 5.051, "b": 5.078, "c": 5.267, "beta": 90.03}, "sites": [["Hf", "2a", 0.2324, 0, 0.032], ["Zr", "2a", 0.2341, 0.5011, 0.4687], ["O", "2a", 0.0367, 0.2498, 0.7327], ["O", "2a", 0.0386, 0.7501, 0.7709], ["O", "2a", 0.428, 0.1387, 0.3662], ["O", "2a", 0.4338, 0.6433, 0.133]], "relaxed_in": "r²SCAN", "starting_structure": "an ordered model of a disordered alloy, made by putting other elements into a structure from the Materials Project or the Crystallography Open Database and relaxing it with the learned potential PET-OMat"}, "ground_state": {"method": "r²SCAN", "program": "our DFT code", "energy_above_hull_meV_per_atom": 19, "magnetic_order": "none"}, "notes_on_the_results": {"notes": ["VASP then relaxed the perfect cell and three of the defect's structures in HSE06, on the same lattice. The perfect cell's atoms moved by up to 0.03 Å, which gained 0.05 eV, and the defect's structures were given the same moves beforehand. The valence-band top is the perfect cell's highest level, moved by r²SCAN's step from its k-point to the true top. The gap of 5.74 eV is HSE06's by our DFT code on r²SCAN's structure, plus the 0.03 eV by which relaxing widened it at the cell's k-point. These values leave out spin–orbit coupling, which narrows the ground state's gap by 0.03 eV.", "With r²SCAN, VASP also relaxed the states that are stable or nearly so in a larger supercell, of 192 atoms whose images lie 14.3 Å apart, and corrected them likewise. That changed their energies by −0.01 eV at +1, +0.02 eV at 0 and +0.02 eV at −1. HSE06 wasn't run in that cell, and its energies at those charges are given the same changes.", "As the Fermi level rises through the gap, the defect's charge goes from +1 to −1. (+1/−1) lies 1.21 eV above the valence-band top and 4.52 eV below the conduction-band bottom. It takes more than one electron at once (negative U), and there the charge 0 lies 0.35 eV higher.", "Counting from the valence-band top, the study from r²SCAN's energies, in HSE06's gap of 5.71 eV on r²SCAN's structure, has (+1/−1) at 1.04 eV.", "At a charge of −1, it has 6 O at 1.96 to 2.23 Å, where Zr had 7 O at 2.04 to 2.28 Å (of which 1 O is now 2.76 Å away). At a charge of +1, it has 5 O at 1.87 to 2.05 Å, where Zr had 7 O at 2.04 to 2.28 Å (of which 2 O are now 2.44 to 2.52 Å away), and lies 0.4 Å off the site, and one O atom has moved 1.1 Å off its site, and two O have formed a bond of 1.48 Å.", "The defect's own relaxation in HSE06 gained 0.05 eV at +1, 0.08 eV at 0 and 0.01 eV at −1.", "The following capture's numbers are only for information, and aren't settled, since one of its two states isn't counted as stable. At a charge of 0 the defect can capture an electron from the conduction-band bottom, which frees 4.88 eV. The atoms then move, by 3.0 amu^½ Å in mass-weighted distance, and give 1.41 eV to phonons, so the emission peaks at 3.47 eV. Of that relaxation, 0.33 eV is the correction for the cell's size, mostly for the ions' polarisation beyond it. The motion and its forces are only those within the cell. By the forces that set off that motion, the phonons' mean energy is 49 meV, and so the Huang–Rhys factor is 29. That makes the band 0.62 eV wide at half its height in the cold, and 0.72 eV at 300 K. The two states' parabolas cross 2.1 eV up, which is the classical barrier to capture without light. Any error in HSE06's gap passes into these energies. This capture is at the level (0/−1), 0.86 eV above the valence-band top and 4.88 eV below the conduction-band bottom. That isn't among the levels above, since the state at a charge of 0 misses being stable by 0.35 eV where it comes nearest. In that state, with one unpaired electron and 71% of the atoms' spin on one O, it has 6 O at 1.98 to 2.09 Å, where Zr had 7 O at 2.04 to 2.28 Å (of which 1 O is now 2.78 Å away), and lies 0.3 Å off the site.", "HSE06 often makes so wide a gap too narrow, by a few tenths of an eV or, in the widest, by over 2 eV, so levels may lie further from one edge or both than is given, and one just inside the true gap may be missed.", "The functionals r²SCAN, HSE06 and DD-RSH-CAM agree that this defect can turn positive (a donor level) or negative (an acceptor level), and that it is stable at a charge of +1 and −1. A level counts here however deep it is, and needn't dope the crystal. Further charges may be stable in each. The one level that can be compared is (+1/−1): r²SCAN, HSE06 and DD-RSH-CAM put it 18%, 21% and 28% of the way up their gaps, and differ by 10% of the gap. These results aren't independent: each hybrid starts from r²SCAN's structures and spins and tries no other charge, and r²SCAN takes HSE06's band edges."]}, "run_times": {"this_property": ["Our DFT code, r²SCAN single point (12 atoms, 90 k-points): 17 s on 4 vCPUs (Intel Xeon Platinum 8488C).", "Our DFT code, HSE06 single point with band energies (12 atoms, 36 k-points, bands at 9 k-points): 2.0 min on 16 vCPUs (AMD EPYC).", "Our DFT code, r²SCAN single point with band energies (12 atoms, 128 k-points, bands at 4 k-points): 21 s on 4 vCPUs (Intel Xeon).", "Our DFT code, r²SCAN DFPT Γ-point phonons, permittivity and Born charges with their ground state (12 atoms, 90 k-points, further k-points of its own for the field's response): 1.8 min on 4 vCPUs (Intel Xeon 6975P-C).", "pydefect, finite-size charge corrections, 31 runs: 2 to 3 s each on 4 vCPUs, summing to 64 s.", "Its runs, timed or not, include those on the perfect crystal, and the semilocal search for the defect's structures."]}}